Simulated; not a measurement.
{"formula": "Ba3SrF8", "space_group": "I4/mmm", "property": "large polarons", "method": {"name": "r²SCAN, by Fröhlich's model and Feynman's solution of it, from the band masses, the Born charges and the vibrations at Γ", "program": "dft", "known_error": "In our tests on six simple semiconductors and halides, the electrons' coupling lay within 20% of the value that follows from measurements in five (listed by Devreese, arXiv:cond-mat/0004497) and was half of it in CuCl (whose measured phonon we took from memory), and holes, edges of d or f bands and compounds of Pb, Bi or Po weren't tested."}, "notes": ["Masses are in electron masses, at the polar phonons' energy from each band edge, and α is the Fröhlich coupling. The model leaves out short-range forces, which can trap a carrier whatever its α.", "Here k is in the reciprocal vectors of the cell that is given.", "The remaining notes are on the crystal's structure and ground state.", "The gap of a halide in r²SCAN is typically 25 to 35% too narrow, by our tests."], "values": {"electron_frohlich_coupling": 4.17, "electron_polaron_binding_meV": 192, "electron_polaron_mass_m_e": 1.6, "hole_frohlich_coupling": null, "hole_polaron_binding_meV": null, "hole_polaron_mass_m_e": null, "mean_longitudinal_polar_phonon_meV": 43}, "structure": {"cell": {"a": 6.097, "c": 12.177}, "sites": [["Ba", "2a", 0, 0, 0], ["Ba", "4d", 0, 0.5, 0.25], ["Sr", "2b", 0, 0, 0.5], ["F", "16m", 0.2416, 0.2416, 0.3788]], "relaxed_in": "r²SCAN", "starting_structure": "a calculated one, made by putting other elements into a structure from the Materials Project or the Crystallography Open Database and relaxing it with the learned potential PET-OMat"}, "ground_state": {"method": "r²SCAN", "program": "dft", "energy_above_hull_meV_per_atom": 10, "magnetic_order": "none"}, "notes_on_the_results": {"notes": ["ε∞ is 2.25 and ε₀ is 7.53, and 1/ε∞ − 1/ε₀, as a mean over directions, is 0.312. The longitudinal polar modes that screen most lie at about 44 meV.", "Electrons, at Γ: the conductivity mass is 0.58, and α uses ⟨√m⟩² = 0.57. Summed over the polar modes, α is 4.17, and with a mean phonon of 43 meV the length √(ħ/2mω) is 12.4 Å. The polaron is bound by 192 meV, and its mass is 1.6.", "Holes, at a point near k = (0.48, 0, 0): the conductivity mass is 4.0, and α uses ⟨√m⟩² = 4.0. Summed over the polar modes, α is 11.00, and with a mean phonon of 43 meV the length √(ħ/2mω) is 4.7 Å. The polaron is bound by 682 meV, and its mass is 880. With the band's anisotropy, the coupling adds to the polaron's mass, to first order, as α = 12.67 would in a round band. The polaron's binding and mass are unsure, since so strongly coupled a carrier may well trap itself and hop, which a large polaron's model doesn't describe. The conductivity mass and the polaron's mass are unsure, since they depend on how the band is interpolated and averaged between the calculated directions. None of these numbers for the holes counts as a value, since in r²SCAN another valley at the zone-boundary point k = (0.5, 0.5, 0), or a flat stretch of the band, lies within 0.05 eV of their edge, and the model leaves that out.", "Each band within 0.12 eV of an edge is calculated out to 0.4 Å⁻¹ from it, and interpolated smoothly between the calculated directions. The conductivity mass is from the carriers' mean squared speed in those bands, by Boltzmann's weights. Their kT is set to two fifths of the phonons' energy, so that a parabolic band's current would be carried at that energy.", "For the coupling and the range of masses, a band is taken as a parabola in each direction, which understates α and the polaron's mass where it flattens further out. Where it doesn't reach the phonons' energy, the parabola is fitted where it comes nearest to that, and is rough. In the coupling, a split-off band counts by its Boltzmann factor at 300 K, or is left out if it's over 0.04 eV away and flat in some direction. A polaron's mass is the conductivity mass times the factor that Feynman's whole solution gives for the ellipsoid that best fits its band."]}, "run_times": {"this_property": ["r²SCAN DFPT Γ-point phonons, permittivity and Born charges with their ground state (12 atoms, 75 k-points, further k-points of its own for the field's response): 31 s on 16 vCPUs (Intel Xeon).", "r²SCAN single point with band energies, 4 runs (12 atoms, 75 k-points): from 12 s (bands at 1 k-point) to 20 s (bands at 49 k-points) on 4 vCPUs (Intel Xeon), summing to 69 s.", "r²SCAN single point with band energies (12 atoms, 75 k-points, bands at 99 k-points): 9 s on 16 vCPUs (Intel Xeon).", "Together these used 15 vCPU-minutes."]}}